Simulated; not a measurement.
{"formula": "V12Ga3Sb", "space_group": "Pmmm", "property": "electric field gradients and quadrupole couplings", "method": {"name": "r²SCAN", "program": "dft", "known_error": "In our tests on 74 crystals, none a known magnet or with a U, 83 quadrupole couplings lay typically 10% from the measured ones, but small ones can be far off, and in four salts with nearly degenerate d orbitals Fe's Mössbauer splittings were mostly 1.6 to 3 times too large."}, "notes": ["The gradients are for atoms at rest. Vzz is the tensor's principal value of largest size. A coupling is the size of eQVzz/h, for the isotope's tabulated quadrupole moment Q (Stone, IAEA, INDC(NDS)-0833, 2021). A site's number counts its element's sites in the structure's order.", "Spin–orbit coupling is left out, which can move the gradients at and beside Sb. In our tests it moved some heavy elements' by next to nothing, and Bi's in Bi₂Se₃ by over half.", "The gradients are those of the magnetic state, whose order, uneven filling of the orbitals or slight distortion can give a site a gradient or an asymmetry that the structure's symmetry forbids. Where it makes a site's atoms differ, the largest is given. An NQR line leaves out the hyperfine field of that order, which would split it.", "The remaining notes are on the crystal's structure and ground state.", "r²SCAN can give a metal moments that are too large, or that the real one lacks, and can choose the wrong order."], "caution": "Some of these results are doubtful; see the notes after them.", "structure": {"cell": {"a": 4.808, "b": 4.836, "c": 9.642}, "sites": [["V", "2i", 0.2545, 0, 0], ["V", "2j", 0.237, 0, 0.5], ["V", "2r", 0, 0.5, 0.1212], ["V", "2r", 0, 0.5, 0.3639], ["V", "4v", 0.5, 0.2464, 0.2427], ["Ga", "1f", 0.5, 0.5, 0], ["Ga", "2q", 0, 0, 0.2495], ["Sb", "1h", 0.5, 0.5, 0.5]], "relaxed_in": "r²SCAN", "starting_structure": "a calculated one from the Alexandria database"}, "values": {"sites": {"V1": {"Vzz_1e21_V_per_m2": -1.36, "asymmetry": 0.98, "isotope": "51V", "quadrupole_coupling_size_MHz": 1.71, "highest_NQR_line_MHz": 0.328}, "V2": {"Vzz_1e21_V_per_m2": -2.04, "asymmetry": 0.07, "isotope": "51V", "quadrupole_coupling_size_MHz": 2.56, "highest_NQR_line_MHz": 0.548}, "V3": {"Vzz_1e21_V_per_m2": 3.42, "asymmetry": 0.18, "isotope": "51V", "quadrupole_coupling_size_MHz": 4.3, "highest_NQR_line_MHz": 0.917}, "V4": {"Vzz_1e21_V_per_m2": -1.26, "asymmetry": 0.79, "isotope": "51V", "quadrupole_coupling_size_MHz": 1.58, "highest_NQR_line_MHz": 0.317}, "V5": {"Vzz_1e21_V_per_m2": -0.8, "asymmetry": 0.83, "isotope": "51V", "quadrupole_coupling_size_MHz": 1.01, "highest_NQR_line_MHz": 0.2}, "Ga1": {"Vzz_1e21_V_per_m2": -1.07, "asymmetry": 0.15, "isotope": "69Ga", "quadrupole_coupling_size_MHz": 4.41, "highest_NQR_line_MHz": 2.21}, "Ga2": {"Vzz_1e21_V_per_m2": -0.59, "asymmetry": 0.52, "isotope": "69Ga", "quadrupole_coupling_size_MHz": 2.43, "highest_NQR_line_MHz": 1.27}, "Sb": {"Vzz_1e21_V_per_m2": 2.74, "asymmetry": 0.23, "Vzz_axis": "along c", "isotope": "121Sb", "quadrupole_coupling_size_MHz": 36.0, "highest_NQR_line_MHz": 10.7}}}, "ground_state": {"method": "r²SCAN", "program": "dft", "energy_above_hull_meV_per_atom": 41, "magnetic_order": "antiferromagnetic"}, "notes_on_the_results": {"notes": ["By Löwdin's projections, Sb's p orbital along the axis of Vzz holds 1.26 electrons, and the two across it 1.28 each on average. These counts move charge from anions to cations, so they compare only between sites with like neighbours, and to about 0.03 electron. In our tests an imbalance of under 0.2 electron followed the gradient poorly.", "At V1, V2, V3, V4, V5, Ga1 and Ga2, a coarser mesh of k-points may change the gradient by up to a quarter, or by 0.04 × 10²¹ V/m² where it is small.", "Where the asymmetry is near 1, Vzz's sign and axis say little.", "The remaining notes are on the crystal's structure and ground state.", "In its magnetic order, a distortion shifts atoms by up to 0.03 Å, which is averaged out in the structure that is given."]}, "run_times": {"this_property": ["r²SCAN single point with electric field gradients, 2 runs (32 atoms, spin-polarised): 2.5 min (108 k-points) and 3.9 min (224 k-points) on 16 vCPUs (AMD EPYC).", "r²SCAN single point (32 atoms, 216 k-points, spin-polarised): 5.4 min on 16 vCPUs (AMD EPYC).", "Together these used 3.1 vCPU-hours."]}}